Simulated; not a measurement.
{"formula": "V5O9", "space_group": "P-1", "property": "relaxed structure and ground state", "method": {"name": "PBE+U (U = 2.4 eV on V)", "program": "dft", "in_general": "The crystal is relaxed with density functional theory in a plane-wave PAW code, using PBE+U, with spin. That is PBE, a GGA functional, with Dudarev's U of 2.4 eV on V, 2.8 eV on Cr, 3.9 eV on Mn, 3.5 eV on Fe, 3.32 eV on Co, 6.2 eV on Ni, 4.38 eV on Mo and 6.2 eV on W. DFT starts from a learned potential's guess (PET-MAD or PET-OMat) where that lies near the starting structure, and from the starting structure too where the guess goes far. A few collinear magnetic orders are tried wherever a moment survives, and the relaxation keeps the starting symmetry unless such an order, or an order of the orbitals, lowers it. All this is at 0 K, for perfectly ordered crystals, without zero-point energy, spin–orbit coupling or long-range dispersion forces. Each U acts on the metal's d orbitals, made orthogonal to its neighbours' orbitals. The values are those that Wang et al. use (2021, Sci. Rep. 11, 15496), but we refitted V's, Cr's and Fe's to measured enthalpies, since theirs act on other orbitals and are too strong on these. With a U the d electrons can settle in several states. So where a magnetic ion's electrons have a choice of orbitals, or a magnet has little or no gap, the DFT code searches for the lowest state within the cell. Where its orbitals have less symmetry than the crystal, the atoms are free to follow.", "caveats": ["The reference energies of O₂, F₂, Cl₂ and each metal with a U, and most values of U, were fitted to measured formation enthalpies, which may have included this crystal's."]}, "caution": "Some of these results are doubtful; see the notes after them.", "values": {"volume_Å3_per_atom": 10.47, "density_g_per_cm3": 4.52, "formation_energy_eV_per_atom": -2.471, "band_gap_eV": 0.56, "least_direct_gap_eV": 0.59, "magnetic_order": "ferromagnetic", "net_spin_moment_μB_per_formula_unit": 7.0, "largest_atomic_spin_moment_μB": 1.45}, "structure": {"cell": {"a": 7.026, "b": 8.484, "c": 11.175, "alpha": 74.44, "beta": 71.79, "gamma": 70.49}, "sites": [["V", "2i", 0.0006, 0.0026, 0.2486], ["V", "2i", 0.1445, 0.2156, 0.9249], ["V", "2i", 0.145, 0.2118, 0.4322], ["V", "2i", 0.1826, 0.5783, 0.8866], ["V", "2i", 0.1856, 0.5739, 0.383], ["V", "2i", 0.3216, 0.4259, 0.6099], ["V", "2i", 0.3229, 0.4128, 0.1123], ["V", "2i", 0.3384, 0.8071, 0.067], ["V", "2i", 0.3396, 0.8044, 0.5686], ["V", "2i", 0.4942, 0.0092, 0.7479], ["O", "2i", 0.0027, 0.1997, 0.6116], ["O", "2i", 0.0037, 0.1988, 0.11], ["O", "2i", 0.033, 0.5375, 0.5922], ["O", "2i", 0.0391, 0.5336, 0.0923], ["O", "2i", 0.0405, 0.8603, 0.6256], ["O", "2i", 0.0415, 0.8632, 0.1241], ["O", "2i", 0.2949, 0.579, 0.7264], ["O", "2i", 0.2961, 0.5787, 0.2196], ["O", "2i", 0.302, 0.9232, 0.2027], ["O", "2i", 0.3039, 0.9197, 0.7036], ["O", "2i", 0.3127, 0.235, 0.7445], ["O", "2i", 0.3126, 0.2421, 0.2364], ["O", "2i", 0.3477, 0.976, 0.9384], ["O", "2i", 0.3488, 0.3251, 0.4497], ["O", "2i", 0.3495, 0.3258, 0.9579], ["O", "2i", 0.3485, 0.9742, 0.439], ["O", "2i", 0.3654, 0.6338, 0.4606], ["O", "2i", 0.3688, 0.634, 0.9609]], "relaxed_in": "PBE+U (U = 2.4 eV on V)", "starting_structure": "a measured one from the Crystallography Open Database", "before_relaxation": {"space_group": "P-1", "cell": {"a": 5.472, "b": 7.002, "c": 8.352, "alpha": 69.5, "beta": 75.09, "gamma": 71.01}, "sites": [["V", "1a", 0, 0, 0], ["V", "1c", 0, 0.5, 0], ["V", "2i", 0.2776, 0.1763, 0.5753], ["V", "2i", 0.2829, 0.6731, 0.5795], ["V", "2i", 0.3466, 0.6634, 0.203], ["V", "2i", 0.35, 0.1549, 0.208], ["O", "2i", 0.0272, 0.6879, 0.7593], ["O", "2i", 0.063, 0.7005, 0.4184], ["O", "2i", 0.085, 0.6939, 0.0793], ["O", "2i", 0.2566, 0.9657, 0.1373], ["O", "2i", 0.2822, 0.9892, 0.8004], ["O", "2i", 0.3109, 0.9667, 0.4596], ["O", "2i", 0.3743, 0.3509, 0.977], ["O", "2i", 0.4056, 0.3499, 0.3226], ["O", "2i", 0.4173, 0.3655, 0.6333]]}}, "measured": ["Measured at an unlisted temperature: a = 7.005 Å, b = 8.363 Å, c = 11.013 Å, α = 75.16°, β = 71.20° and γ = 69.61° (Journal of Solid State Chemistry, 1991; COD 1008515). The relaxed volume is 3.8% larger. In the measured cell, the relaxed fractional coordinates put every atom within 0.18 Å of its measured place. One O atom's nearest neighbours in the measured crystal include V at 1.97 Å, and in the relaxed one those two lie 2.26 Å apart, while another V has come from 1.91 to 1.72 Å.", "The calculation began from the structure of COD 1008536 (Journal of Solid State Chemistry, 1991, doi:10.1016/0022-4596(91)90346-J)."], "notes_on_the_results": {"notes": ["Relaxed V₅O₉: space group P-1, 56 atoms in the primitive cell, 10.47 Å³ per atom, 4.52 g/cm³", "The crystal began in space group P-1 with 28 atoms in the primitive cell, and lost some of that symmetry.", "Neighbours: V1 has 6 O at 1.94 to 1.99 Å [VO₆ octahedron, angles 80 to 100°]. V2, V3, V6 and V10 have 6 O at 1.90 to 2.13 Å [VO₆ octahedron, uneven bonds, angles 77 to 107°]. V4, V5, V8 and V9 have 6 O at 1.72 to 2.26 Å [VO₆ octahedron, uneven bonds, angles 73 to 110°]. V7 has 6 O (1 at 1.72 and 5 at 1.97 to 2.20 Å) [VO₆ octahedron, uneven bonds, angles 74 to 109°]. O1, O2, O5, O9, O10 and O11 have 3 V at 1.90 to 1.99 Å. O3, O4, O14 and O15 have 4 V at 1.97 to 2.23 Å. O6 has 3 V (1 at 1.91, 1 at 1.92 and 1 at 1.95 Å). O7 has 3 V (1 at 1.72, 1 at 2.00 and 1 at 2.26 Å, the nearest two 133° apart). O8 and O12 have 3 V (1 at 1.72 to 1.74 and 2 at 2.01 to 2.25 Å). O13 and O16 have 3 V (1 at 1.74 to 1.75 and 2 at 2.03 to 2.06 Å). O17 and O18 have 4 V at 1.98 to 2.20 Å. The shortest V–V distance is 2.82 Å.", "Formation energy: −2.471 eV per atom, from V's fitted energy and O₂'s fitted energy.", "Magnetism: ferromagnetic, with a net moment of 7.00 μB per formula unit (μ₀M = 0.556 T). The moments within atomic spheres, whose radii are about 0.4 of each atom's shortest bond and so grow with it, are V1 0.99, V10 1.42, V5 0.84, V4 0.84, V6 1.41, V7 0.82, V9 0.93, V8 0.92, V3 1.45, V2 1.45, O11 −0.07, O12 −0.09, O7 −0.10, O8 −0.08, O10 −0.05, O9 −0.05, O5 −0.06, O6 −0.06, O1 −0.07, O2 −0.06, O3 −0.04, O4 −0.03, O16 −0.11, O13 −0.11, O14 −0.03, O15 −0.04, O17 −0.04, O18 −0.03 μB.", "This is the lowest state found from 49 collinear starts. On the structure to which parallel spins first relaxed, rougher runs with fewer k-points give the states these energies in meV per V, by the share of V–V pairs that are opposed: parallel, 0; all at 2.82 Å, none at 2.94 Å, none at 3.02 Å, 1/3 at 3.05 Å, half at 3.40 Å, none at 3.50 Å and none at 3.52 Å, +9.3; none at 2.82 Å, all at 2.94 Å, none at 3.02 Å, none at 3.05 Å, none at 3.40 Å, none at 3.50 Å and 1/3 at 3.52 Å, +13.0; none at 2.82 Å, none at 2.94 Å, none at 3.02 Å, 1/3 at 3.05 Å, none at 3.40 Å, half at 3.50 Å and 1/3 at 3.52 Å, +14.9. With each relaxed and with the full k-points, the best other state lies 12.2 meV per V higher. The list leaves out further states, from +15.9 up. In the list, the states at 0, +13.0 and +14.9 are metals.", "Parallel spins gain 17.9 meV per V by a distortion that changes the crystal's symmetry, to which an opposed order led, and the comparison allows for that.", "Occupations of the d shells' natural orbitals, out of 1 for each spin, with U = 2.4 eV on V: V1, majority 0.97, 0.37, 0.33, 0.31, 0.23 and minority 0.29, 0.28, 0.14 × 2, 0.09; V10, majority 0.96, 0.89, 0.31, 0.24, 0.17 and minority 0.23, 0.20, 0.11, 0.08, 0.06; V5, majority 0.97, 0.37, 0.32, 0.30, 0.25 and minority 0.29, 0.26, 0.19, 0.17, 0.10; V4, majority 0.96, 0.37, 0.34, 0.30, 0.25 and minority 0.30, 0.25, 0.19, 0.17, 0.10. Other sites are left out.", "These electrons may settle in several states, and this is the lowest that a search found in this cell. Their orbitals have less symmetry than the starting structure, and the atoms were free to follow.", "Band gap (PBE+U): 0.56 eV, indirect, from the zone-boundary point k = (0.5, 0, 0) to the zone-boundary point k = (0, 0, 0.5). Both edges belong to the majority spin. The least direct gap within one spin is 0.59 eV, at the zone-boundary point k = (0.5, 0, 0). Here k is in the reciprocal axes of the conventional cell."]}, "run_times": {"this_calculation": ["The learned potential PET-OMat, first guess at the structure, which DFT may not use (28 atoms): 11 s on 4 vCPUs (AMD EPYC).", "PBE+U single point, 64 runs: from 12 s (28 atoms, 72 k-points, spin-polarised, light settings) to 3.1 min (112 atoms, 45 k-points, spin-polarised) on 16 vCPUs, summing to 42 min.", "PBE+U search for the lowest filling of the orbitals (28 atoms, 12 k-points, spin-polarised, light settings): 94 s on 4 vCPUs (AMD EPYC).", "PBE+U search for the lowest filling of the orbitals (112 atoms, 4 k-points, spin-polarised, light settings): 68 s on 16 vCPUs (AMD EPYC).", "PBE+U relaxation, 10 runs (spin-polarised): from 87 s (28 atoms, 72 k-points, 9 steps) to 12 min (112 atoms, 45 k-points, 2 steps) on 16 vCPUs, summing to 55 min.", "PBE+U single point (28 atoms, 72 k-points, spin-polarised, light settings): 41 s on 16 vCPUs (AMD EPYC).", "PBE+U single point with band energies, 3 runs (56 atoms, 72 k-points, spin-polarised): from 88 s (bands at 67 k-points) to 2.5 min (bands at 15 k-points) on 16 vCPUs, summing to 6.2 min.", "Together these used 28 vCPU-hours."]}}